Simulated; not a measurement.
{"formula": "BaNb4O11", "space_group": "P6_322", "property": "surface energy and band edges", "of": {"face": "(1 1 -2 0)", "termination": "half a plane of O, with 2 Nb at 0.46 Å beneath it as cut"}, "method": {"name": "r²SCAN on a slab", "program": "dft"}, "notes": ["The cut leaves half of one plane on each side, and a face that ends in a whole plane can have very different values.", "The cut breaks 13.2 Nb–O (1.98 to 2.58 Å) and 2.9 Ba–O (2.61 Å) bonds per nm², for the two new faces together.", "The slab is bare and stoichiometric. A learned potential (PET-OMat) chose its cut and starting positions, from which r²SCAN relaxed it, with its middle held.", "The remaining notes are on the crystal's structure and ground state.", "In a wide-gap oxide of Ti, V, Nb, Ta, Mo or W, the gap in r²SCAN is typically 0 to 15% below the measured edge of absorption, by our tests."], "caution": "Some of these results are doubtful; see the notes after them.", "structure": {"cell": {"a": 6.335, "c": 12.458}, "sites": [["Ba", "2c", "1/3", "2/3", 0.25], ["Nb", "2d", "1/3", "2/3", 0.75], ["Nb", "6g", 0.6474, 0, 0], ["O", "4f", "1/3", "2/3", 0.0329], ["O", "6g", 0.2405, 0, 0], ["O", "12i", 0.0716, 0.437, 0.6519]], "relaxed_in": "r²SCAN", "starting_structure": "a calculated one from the Materials Project", "slab": {"atoms": 192, "thickness_A": 19.0, "surface_cell": {"a": 10.97, "b": 12.46, "gamma": 90.0}}}, "values": {"surface_energy_J_per_m2": null, "ionisation_energy_eV": null, "electron_affinity_eV": null}, "ground_state": {"method": "r²SCAN", "program": "dft", "energy_above_hull_meV_per_atom": 22, "magnetic_order": "none"}, "notes_on_the_results": {"notes": ["More than 3.5 Å below the face, neighbouring atoms move 0.5 Å against each other as the slab relaxes, so it may no longer be a piece of this crystal. So its figures are unreliable, and none is given as a value."], "on_the_method": {"known_error": "None applies, since it gives no value."}}, "run_times": {"this_property": ["The learned potential PET-OMat, first guess at the structure, which DFT may not use (32 atoms): 12 s on 4 vCPUs (AMD EPYC).", "The learned potential PET-OMat, screening and relaxations of candidate slabs, 5 runs: from 3.4 min (at most 128 atoms, 1 face) to 11 min (at most 128 atoms, 9 faces) on 16 vCPUs, summing to 35 min.", "r²SCAN single point, 12 runs: from 18 s (96 atoms, 2 k-points, cell with vacuum) to 7.4 min (128 atoms, 36 k-points, cell with vacuum) on 16 vCPUs (AMD EPYC), summing to 24 min.", "r²SCAN single point, 3 runs: from 35 s (64 atoms, 2 k-points, cell with vacuum) to 68 s (32 atoms, 48 k-points) on 4 vCPUs (AMD EPYC), summing to 2.5 min.", "r²SCAN single point, 2 runs (32 atoms): 21 s (32 k-points) and 35 s (40 k-points) on 4 vCPUs.", "r²SCAN single point, 2 runs (128 atoms, 4 k-points, cell with vacuum): 81 to 87 s each on 16 vCPUs (AMD EPYC).", "r²SCAN relaxation in a fixed cell, 5 runs (cell with vacuum): from 46 s (64 atoms, 6 k-points, 7 steps) to 3.5 min (192 atoms, 4 k-points, 9 steps) on 16 vCPUs (AMD EPYC), summing to 8.7 min.", "r²SCAN single point with band energies, 3 runs (cell with vacuum): from 1.7 min (96 atoms, 8 k-points, bands at 14 k-points) to 5.1 min (160 atoms, 8 k-points, bands at 14 k-points) on 16 vCPUs (AMD EPYC), summing to 12 min.", "r²SCAN single point with band energies, 2 runs (32 atoms, bands at 1 k-point): 18 s (18 k-points) and 21 s (32 k-points) on 4 vCPUs (AMD EPYC).", "HSE06 single point with band energies (32 atoms, 18 k-points, bands at 2 k-points): 55 s on 16 vCPUs (AMD EPYC).", "HSE06 single point, 2 runs (2 k-points, cell with vacuum): 48 s (64 atoms) and 2.0 min (96 atoms) on 16 vCPUs (AMD EPYC).", "r²SCAN relaxation in a fixed cell, 2 runs (128 atoms, 4 k-points, cell with vacuum): 2.4 min (8 steps) and 2.7 min (9 steps) on 16 vCPUs (AMD EPYC).", "Together these used 25 vCPU-hours.", "These runs were for 6 cuts of its faces together."]}}